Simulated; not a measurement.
{"formula": "Zr6Ni20P13", "space_group": "P-6", "property": "optical response and colour of a metal", "method": {"name": "r²SCAN", "program": "dft", "known_error": "In our tests on 21 metals, its reflectance near 633 nm missed the measured one by 4 percentage points in the median, but by 19 to 28 in copper, TiN and AuAl₂, and in an earlier test by 38 in VN."}, "notes": ["The spectrum is that of independent particles, without local fields or spin–orbit coupling. The free electrons' damping isn't calculated, but taken as 0.1 eV. The transitions between bands are smeared by 0.1 eV, and their lifetimes, which would smooth peaks and dips, are left out.", "A reflectance is a flat surface's at normal incidence, and the colour is that of its mirror reflection in daylight. They and ε are means over polarisations. The film is free-standing and has that mean ε, and the sunlight is AM1.5G. The sphere is far smaller than the wavelength, and a value for a range is a mean over photon energy.", "The lowest plasmon is taken as the first energy at which ε₁ rises through zero with an ε₂ under 2, or under 5 if that zero is sharp. The strongest peak of energy loss can lie far higher. Over 8 eV ε₁ often grazes zero, so the plasmon can be many eV wide, and another zero could have counted. Its energy hasn't been tested against measurement."], "values": {"unscreened_plasma_energy_of_free_electrons_eV": 1.69, "least_unscreened_plasma_energy_over_polarisations_eV": 1.17, "polarisation_of_plasmon_and_onset": "along c", "lowest_plasmon_eV": 20.65, "interband_onset_eV": null, "reflectance_percent": {"450 nm": 45, "550 nm": 46, "633 nm": 50, "650 nm": 50}, "permittivity_at_633_nm": {"ε1": 2.4, "ε2": 18}, "interband_ε2": {"0.5 eV": 67, "0.75 eV": 38, "1 eV": 32, "1.25 eV": 28, "1.5 eV": 24, "2 eV": 18, "3 eV": 13, "5 eV": 8.3}, "colour_CIELAB": {"L*": 74, "a*": 3, "b*": 3, "C*": 4}, "sunlight_absorbed_by_an_opaque_piece_percent": 47, "daylight_through_a_10_nm_film_percent": 28, "width_of_hyperbolic_range_eV": 0.0, "absorption_of_a_small_sphere_in_water_um2_per_um3": {"400 to 700 nm": 15, "700 to 1350 nm": 5.5}, "mean_interband_ε2_from_800_to_2500_nm": 35}, "structure": {"cell": {"a": 12.396, "c": 3.623}, "sites": [["Zr", "3j", 0.14, 0.5246, 0], ["Zr", "3k", 0.1926, 0.1421, 0.5], ["Ni", "1a", 0, 0, 0], ["Ni", "1d", "1/3", "2/3", 0.5], ["Ni", "3j", 0.1053, 0.7515, 0], ["Ni", "3j", 0.3428, 0.0891, 0], ["Ni", "3j", 0.562, 0.1349, 0], ["Ni", "3k", 0.0811, 0.3123, 0.5], ["Ni", "3k", 0.4155, 0.4051, 0.5], ["Ni", "3k", 0.5078, 0.2554, 0.5], ["P", "1e", "2/3", "1/3", 0], ["P", "3j", 0.0528, 0.1938, 0], ["P", "3j", 0.38, 0.2808, 0], ["P", "3k", 0.1933, 0.72, 0.5], ["P", "3k", 0.4344, 0.0489, 0.5]], "relaxed_in": "r²SCAN", "starting_structure": "a measured one from the Crystallography Open Database"}, "ground_state": {"method": "r²SCAN", "program": "dft", "energy_above_hull_meV_per_atom": 0, "magnetic_order": "none"}, "notes_on_the_results": {"notes": ["The free electrons' plasma energy is 1.69 eV (1.2 across c and 2.4 along c). The plasmon is given for light polarised along c, where the crystal conducts best. That polarisation's ε₁ first rises through zero at 1.07 eV, but with an ε₂ of 22 that is too damped to count as a plasmon. The lowest zero that is sharp, or has little loss, is the plasmon at 20.65 eV.", "For light polarised along c, the ε₂ of the transitions between bands is already over 1 at 0.3 eV, the lowest energy that is looked at, so no onset is given. A clear window, in which it stays under 1 just above the plasmon, is looked for only where the plasmon lies under 5 eV.", "At 633 nm, depending on the polarisation, it reflects 52% across c and 47% along c, a contrast of 5 points.", "The absorption of a small sphere of it in water has no strong, clear peak between 0.5 and 5 eV, but rises to 48 μm² per μm³ by 5 eV. The sphere's plasmon needs ε₁ near −3.5 and a small ε₂.", "From 0.57 eV to 1.06 eV, ε₁ is negative for one polarisation and positive for another, and that is the widest of several such stretches. But to count as hyperbolic it has to be larger in size than ε₂ in both, and no such range is 0.05 eV wide. Within that stretch it comes nearest at 0.88 eV, where ε is 10 + 39i across c and −8.4 + 28i along c."]}, "run_times": {"this_property": ["r²SCAN single point with independent-particle optics (39 atoms, 192 k-points, 534 bands, k·p interpolation between the k-points): 4.9 min on 16 vCPUs (AMD EPYC)."]}}